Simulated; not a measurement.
{"formula": "CdCoFeF6", "space_group": "P4_2nm", "property": "electric field gradients and quadrupole couplings", "method": {"name": "r²SCAN+U (U = 2.3 eV on Co and 2.5 eV on Fe)", "program": "dft", "known_error": "In our tests on 74 crystals, none a known magnet or with a U, 83 quadrupole couplings lay typically 10% from the measured ones, but small ones can be far off, and in four salts with nearly degenerate d orbitals Fe's Mössbauer splittings were mostly 1.6 to 3 times too large."}, "notes": ["The gradients are for atoms at rest. Vzz is the tensor's principal value of largest size. A coupling is the size of eQVzz/h, for the isotope's tabulated quadrupole moment Q (Stone, IAEA, INDC(NDS)-0833, 2021). A site's number counts its element's sites in the structure's order.", "The gradients are those of the magnetic state, whose order, uneven filling of the orbitals or slight distortion can give a site a gradient or an asymmetry that the structure's symmetry forbids. Where it makes a site's atoms differ, the largest is given. An NQR line leaves out the hyperfine field of that order, which would split it.", "The remaining notes are on the crystal's structure and ground state.", "In our tests on five chlorides and bromides, the gap in r²SCAN with a U was up to 1.5 eV too narrow. We have tested no fluoride, whose gap may be several eV too narrow.", "r²SCAN+U can choose the wrong magnetic order, or give one to a crystal that really has none."], "caution": "The crystal's structure or ground state is in some doubt; see the notes after the results.", "values": {"sites": {"Cd": {"Vzz_1e21_V_per_m2": 6.37, "asymmetry": 0.39}, "Co": {"Vzz_1e21_V_per_m2": -9.45, "asymmetry": 0.07, "Vzz_axis": "along c", "isotope": "59Co", "quadrupole_coupling_size_MHz": 96.0, "highest_NQR_line_MHz": 20.6}, "Fe": {"Vzz_1e21_V_per_m2": 18.3, "asymmetry": 0.25}, "F1": {"Vzz_1e21_V_per_m2": -6.31, "asymmetry": 0.23}, "F2": {"Vzz_1e21_V_per_m2": -7.25, "asymmetry": 0.59}, "F3": {"Vzz_1e21_V_per_m2": -6.47, "asymmetry": 0.78}}}, "structure": {"cell": {"a": 4.837, "c": 10.004}, "sites": [["Cd", "2a", 0, 0, 0], ["Co", "2a", 0, 0, 0.3327], ["Fe", "2a", 0, 0, 0.6668], ["F", "4c", 0.1821, 0.1821, 0.4968], ["F", "4c", 0.2034, 0.2034, 0.177], ["F", "4c", 0.2053, 0.2053, 0.8262]], "relaxed_in": "r²SCAN+U (U = 2.3 eV on Co and 2.5 eV on Fe)", "starting_structure": "a calculated one from the Alexandria database"}, "ground_state": {"method": "r²SCAN+U", "program": "dft", "energy_above_hull_meV_per_atom": 26, "magnetic_order": "ferrimagnetic"}, "notes_on_the_results": {"notes": ["By Löwdin's projections, Co's d orbitals hold 7.18 electrons, and dxy + dx²−y² − (dxz + dyz)/2 − dz² is −0.33, with z along the axis of Vzz. These counts move charge from anions to cations, so they compare only between sites with like neighbours, and to about 0.03 electron. A positive imbalance makes Vzz more positive, but uneven p orbitals, which aren't counted, often outweigh it.", "The remaining notes are on the crystal's structure and ground state.", "The electrons with a U may settle in several states, and this is the lowest that a search found in this cell."]}, "run_times": {"this_property": ["r²SCAN+U single point with electric field gradients (18 atoms, 192 k-points, spin-polarised): 40 s on 16 vCPUs (Intel Xeon).", "r²SCAN+U single point (18 atoms, 192 k-points, spin-polarised): 18 s on 16 vCPUs (AMD EPYC).", "Together these used 15 vCPU-minutes."]}}